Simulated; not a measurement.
{"formula": "KRhF6", "space_group": "R-3m", "property": "relaxed structure and formation energy", "method": {"name": "r²SCAN", "program": "dft", "known_error": "On oxides and halides in our tests, it missed measured formation enthalpies by 0.07 eV per atom and volumes by 1% on average. Its competing phases and elements may have used any of our builds. Put on one zero, their energies agreed within 0.13 meV per atom in nine of ten, but about one magnetic run in fifty ended in another state."}, "notes": ["A learned potential took the relaxation's first steps, and DFT finished it. No distortion of lower symmetry was looked for, except any that an order of spins or orbitals brings, so the crystal may be unstable against one.", "The hull is built from a list of measured and predicted phases of these elements, in the same method. Most of those were relaxed by a learned potential and then loosely by DFT, which in a few left the potential's cell as it was.", "In our tests the cohesive energies of 22 transition metals missed by 0.4 eV per atom on average, and a compound carries its elements' errors in proportion.", "The formation energy is relative to bcc K, fcc Rh and F₂ molecules.", "Its gap is called direct or indirect in the zone of the magnetic cell, which is twice as large as the crystal's primitive cell and folds its bands.", "The calculation leaves out spin–orbit coupling, which is strong on Rh, and can change or remove the moments, and with them the order and any gap.", "r²SCAN can choose the wrong magnetic order, or give one to a crystal that really has none."], "caution": "Some of these results are doubtful; see the notes after them.", "values": {"formation_energy_eV_per_atom": -2.062, "energy_above_hull_meV_per_atom": 0, "cohesive_energy_eV_per_atom": 3.51, "band_gap_eV": 0.38, "gap_is_direct": false, "least_direct_gap_eV": 0.42, "density_g_per_cm3": 3.6, "volume_Å3_per_atom": 14.74, "magnetic_order": "antiferromagnetic", "kind_of_order_is_decided_in_this_method": true, "net_moment_μB_per_formula_unit": 0.0, "dimensions_of_bonding": 3, "is_polar": false, "nearest_neighbours_Å": {"Rh–F": 1.87, "K–F": 2.83}, "neighbours": {"K": "12 F (6 at 2.83 and 6 at 2.95 Å)", "Rh": "6 F at 1.87 Å [RhF₆ octahedron]", "F": "1 Rh at 1.87 Å and 2 K at 2.83 and 2.95 Å"}, "shortest_distances_of_other_pairs_Å": {"K–Rh": 3.62}, "lowest_mixture_of_other_formulas": [{"formula": "K2RhF6", "space_group": "P-3m1", "share_of_atoms": 0.562, "formation_energy_eV_per_atom": -2.457, "structure_is_from": "the Materials Project"}, {"formula": "RhF6", "space_group": "Pnma", "share_of_atoms": 0.438, "formation_energy_eV_per_atom": -1.424, "structure_is_from": "the Materials Project"}], "energy_above_that_mixture_meV_per_atom": -57}, "structure": {"cell": {"a": 7.515, "c": 7.233}, "sites": [["K", "3a", 0, 0, 0], ["Rh", "3b", 0, 0, 0.5], ["F", "18h", 0.1165, 0.8835, 0.6507]], "relaxed_in": "r²SCAN", "before_relaxation": {"source": "a calculated one from the Alexandria database", "space_group": "R-3m", "cell": {"a": 7.676, "c": 7.451}, "sites": [["K", "3a", 0, 0, 0], ["Rh", "3b", 0, 0, 0.5], ["F", "18h", 0.1157, 0.8843, 0.651]]}}, "notes_on_the_results": {"notes": ["Another structure of this formula, one from the Materials Project in space group R-3, lies 2 meV per atom below the crystal, which counts as a tie, and its volume is about 3% smaller.", "In its magnetic order, a distortion strains the crystal by up to 1.1%, which is averaged out in the structure that is given.", "Without a U, the gap in r²SCAN of a compound with moments on an open d shell can be several times too narrow."]}, "run_times": {"relaxation_and_ground_state": ["The learned potential PET-MAD, first guess at the structure, which DFT may not use (8 atoms): 16 s on 4 vCPUs (AMD EPYC).", "r²SCAN single point, 8 runs: from 7 s (8 atoms, 100 k-points, spin-polarised) to 15 s (8 atoms, 432 k-points, spin-polarised) on 4 vCPUs (Intel Xeon), summing to 85 s.", "r²SCAN single point, 6 runs (spin-polarised): from 8 s (16 atoms, 6×6×6 k-mesh) to 19 s (16 atoms, 216 k-points) on 16 vCPUs, summing to 66 s.", "r²SCAN relaxation (8 atoms, 160 k-points, spin-polarised, 6 steps): 24 s on 4 vCPUs (Intel Xeon).", "r²SCAN relaxation (16 atoms, 80 k-points, spin-polarised, 10 steps): 27 s on 16 vCPUs (Intel Xeon).", "r²SCAN single point with band energies, 2 runs (16 atoms, 216 k-points, spin-polarised): 34 s (bands at 171 k-points) and 35 s (bands at 46 k-points) on 16 vCPUs (Intel Xeon).", "Together these used 52 vCPU-minutes."]}}